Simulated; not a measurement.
{"formula": "Ti2Ta2In", "space_group": "I4/mmm", "property": "electric field gradients and quadrupole couplings", "method": {"name": "r²SCAN", "program": "dft", "known_error": "In our tests on 74 crystals, 83 quadrupole couplings of various elements lay typically 10% from the measured ones, and within 25% four times in five, though small ones can be far off."}, "notes": ["The gradients are for atoms at rest. Vzz is the tensor's principal value of largest size. A coupling is the size of eQVzz/h, for the isotope's tabulated quadrupole moment Q (Stone, IAEA, INDC(NDS)-0833, 2021).", "Spin–orbit coupling is left out, which can move the gradients at and beside Ta and In. In our tests it moved some heavy elements' by next to nothing, and Bi's in Bi₂Se₃ by over half."], "caution": "Some of these results are doubtful; see the notes after them.", "structure": {"cell": {"a": 3.328, "c": 16.447}, "sites": [["Ti", "4e", 0, 0, 0.3921], ["Ta", "4e", 0, 0, 0.202], ["In", "2a", 0, 0, 0]], "relaxed_in": "r²SCAN", "starting_structure": "a calculated one from the Alexandria database"}, "values": {"sites": {"Ti": {"Vzz_1e21_V_per_m2": -0.18, "asymmetry": 0.0, "isotope": "49Ti", "quadrupole_coupling_size_MHz": 1.06, "highest_NQR_line_MHz": 0.227}, "Ta": {"Vzz_1e21_V_per_m2": 13.9, "asymmetry": 0.0, "isotope": "181Ta", "quadrupole_coupling_size_MHz": 1064, "highest_NQR_line_MHz": 228}, "In": {"Vzz_1e21_V_per_m2": -7.24, "asymmetry": 0.0, "Vzz_axis": "along c", "isotope": "115In", "quadrupole_coupling_size_MHz": 135, "highest_NQR_line_MHz": 22.5}}}, "ground_state": {"method": "r²SCAN", "program": "dft", "energy_above_hull_meV_per_atom": 0, "magnetic_order": "none"}, "notes_on_the_results": {"notes": ["By Löwdin's projections, In's p orbital along the axis of Vzz holds 1.00 electrons, and the two across it 0.85 each on average. These counts move charge from anions to cations, so they compare only between sites with like neighbours, and to about 0.03 electron. In our tests an imbalance of under 0.2 electron followed the gradient poorly.", "At Ti and Ta, a coarser mesh of k-points may change the gradient by up to a quarter, or by 0.04 × 10²¹ V/m² where it is small."]}, "run_times": {"this_property": ["r²SCAN single point with electric field gradients (5 atoms, 5,400 k-points): 14 s on 16 vCPUs (AMD EPYC).", "r²SCAN single point with electric field gradients (5 atoms, 2,048 k-points): 15 s on 4 vCPUs (AMD EPYC).", "r²SCAN single point (5 atoms, 1,125 k-points): 12 s on 4 vCPUs (AMD EPYC).", "Together these used 5.5 vCPU-minutes."]}}